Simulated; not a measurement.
{"formula": "Au3Sn2Si", "space_group": "C2/c", "property": "Mössbauer parameters", "of": {"nucleus": "197Au"}, "method": {"name": "r²SCAN", "program": "dft", "known_error": "Those of linear gold(I) were 11 to 38% too small, and those of square-planar gold(III) up to 1.9 mm/s off, most of all where the measured one is near zero."}, "notes": ["Spin–orbit coupling is left out, which can move the gradients at and beside Au and Sn. In our tests it moved some heavy elements' by next to nothing, and Bi's in Bi₂Se₃ by over half.", "Where the asymmetry is near 1, the signs and Vzz's axis say little.", "The line was fitted to shifts from −1.47 to +2.45 mm/s, so one outside that range may be further off."], "structure": {"cell": {"a": 10.906, "b": 8.777, "c": 6.542, "beta": 118.98}, "sites": [["Au", "4e", 0, 0.1775, 0.25], ["Au", "8f", 0.1391, 0.3523, 0.0494], ["Sn", "8f", 0.1707, 0.0367, 0.0832], ["Si", "4e", 0, 0.4567, 0.25]], "relaxed_in": "r²SCAN", "starting_structure": "a calculated one from the Alexandria database"}, "values": {"sites": {"Au1": {"isomer_shift_mm_per_s": null, "quadrupole_splitting_mm_per_s": -2.15, "Vzz_1e21_V_per_m2": -18.2, "asymmetry": 0.85, "Vzz_axis": "along b (towards a neighbouring Si)"}, "Au2": {"isomer_shift_mm_per_s": null, "quadrupole_splitting_mm_per_s": -1.7, "Vzz_1e21_V_per_m2": -14.7, "asymmetry": 0.78, "Vzz_axis": "at 34° to its shortest bond (to Si)"}}}, "ground_state": {"method": "r²SCAN", "program": "dft", "energy_above_hull_meV_per_atom": 84, "magnetic_order": "none"}, "notes_on_the_results": {"notes": ["The parameters are for atoms at rest. Velocities are for the γ ray of 77.3 keV. The splitting has the sign of eQVzz, for the ground level's tabulated quadrupole moment Q of +547 mb (Stone, IAEA, INDC(NDS)-0833, 2021). A site's number counts its element's sites in the structure's order.", "At Au1 the isomer shift comes out as +2.70 mm/s.", "At Au2 the isomer shift comes out as +3.46 mm/s.", "By Löwdin's projections in the DFT code, Au1's d orbitals hold 9.61 electrons, and dxy + dx²−y² − (dxz + dyz)/2 − dz² is +0.07, with z along the axis of Vzz; Au2's d orbitals hold 9.58 electrons, and dxy + dx²−y² − (dxz + dyz)/2 − dz² is +0.04, with z along the axis of Vzz. These counts move charge from anions to cations, so they compare only between sites with like neighbours, and to about 0.03 electron. A positive imbalance makes Vzz more positive, but uneven p orbitals, which aren't counted, often outweigh it.", "The isomer shift is against a source in Pt, from the density at the nucleus by a straight line that is fitted to the measured shifts of 12 sites. It misses those by nearly a fifth of their range, so the shift isn't given as a value."]}, "run_times": {"this_property": ["r²SCAN single point with electric field gradients (12 atoms, 720 k-points): 40 s on 16 vCPUs (Intel Xeon).", "r²SCAN single point with electric field gradients on a coarser k-mesh as a check (12 atoms, 336 k-points): 49 s on 4 vCPUs (Intel Xeon).", "r²SCAN single point (12 atoms, 336 k-points): 22 s on 16 vCPUs (Intel Xeon).", "Together these used 20 vCPU-minutes."]}}